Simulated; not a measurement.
{"formula": "K2CoI5", "space_group": "I4mm", "property": "relaxed structure and formation energy", "method": {"name": "r²SCAN+U+rVV10 (U = 2.3 eV on Co)", "program": "dft", "known_error": "On oxides and halides with a U in our tests, it missed measured formation enthalpies by 0.03 eV per atom and volumes by 2% on average. Its competing phases and elements may have used any of our builds. Put on one zero, their energies agreed within 0.13 meV per atom in nine of ten, but about one magnetic run in fifty ended in another state."}, "notes": ["A learned potential took the relaxation's first steps, and DFT finished it. No distortion of lower symmetry was looked for, except any that an order of spins or orbitals brings, so the crystal may be unstable against one.", "The values with spin–orbit coupling rest on a further run, with no atom moved and the spins started along c. All the others leave it out.", "The hull is built from a list of measured and predicted phases of these elements, in the same method. Most of those were relaxed by a learned potential and then loosely by DFT, which in a few left the potential's cell as it was.", "The energies of the metals with a U, and of O₂, F₂ and Cl₂, each have a shift that is fitted to measured formation enthalpies.", "The states at the Fermi level are averaged over about 0.1 eV.", "A label such as I1 counts that element's sites, in the structure's order.", "The formation energy is relative to bcc K, Co's fitted energy and solid I₂.", "Our list of phases has no other structure of this formula, so none was compared.", "r²SCAN+U+rVV10 can choose the wrong magnetic order, or give one to a crystal that really has none."], "caution": "Some of these results are doubtful; see the notes after them.", "structure": {"cell": {"a": 8.428, "c": 8.98}, "sites": [["K", "4b", 0, 0.5, 0], ["Co", "2a", 0, 0, 0.2017], ["I", "2a", 0, 0, 0.9037], ["I", "8c", 0.2215, 0.2215, 0.2521]], "relaxed_in": "r²SCAN+U+rVV10 (U = 2.3 eV on Co)", "before_relaxation": {"source": "a guess, made by putting other elements into a known structure and scaling its cell", "space_group": "I4mm", "cell": {"a": 8.387, "c": 9.666}, "sites": [["K", "4b", 0, 0.5, 0], ["Co", "2a", 0, 0, 0.2045], ["I", "2a", 0, 0, 0.9323], ["I", "8c", 0.2213, 0.2213, 0.255]]}}, "values": {"formation_energy_eV_per_atom": -0.846, "energy_above_hull_meV_per_atom": 114, "band_gap_eV": 0.0, "states_at_fermi_level_per_eV_per_atom": 0.11, "unenhanced_sommerfeld_coefficient_mJ_per_K2_per_mol_of_atoms": 0.27, "density_g_per_cm3": 4.02, "volume_Å3_per_atom": 39.87, "magnetic_order": "ferromagnetic", "kind_of_order_is_decided_in_this_method": true, "net_moment_μB_per_formula_unit": 2.0, "formation_energy_with_spin_orbit_eV_per_atom": -0.838, "band_gap_with_spin_orbit_eV": 0.0, "states_at_fermi_level_with_spin_orbit_per_eV_per_atom": 0.14, "dimensions_of_bonding": 3, "is_polar": true, "nearest_neighbours_Å": {"Co–I": 2.68, "K–I": 3.73}, "neighbours": {"K": "10 I (4 at 3.73, 4 at 3.76 and 2 at 4.30 Å)", "Co": "5 I at 2.68 Å [CoI₅ square pyramid]", "I1": "1 Co at 2.68 Å and 4 K at 4.30 Å", "I2": "1 Co at 2.68 Å and 4 K (2 at 3.73 and 2 at 3.76 Å)"}, "lowest_mixture_of_other_formulas": [{"formula": "K2CoI4", "space_group": "P2_1/m", "share_of_atoms": 0.656, "formation_energy_eV_per_atom": -1.092, "structure_is_from": "the Materials Project"}, {"formula": "KI3", "space_group": "Pnma", "share_of_atoms": 0.25, "formation_energy_eV_per_atom": -0.867, "structure_is_by_analogy": true}, {"formula": "CoI2", "space_group": "P-3m1", "share_of_atoms": 0.094, "formation_energy_eV_per_atom": -0.276, "structure_is_from": "the Materials Project"}], "energy_above_that_mixture_meV_per_atom": 114}, "notes_on_the_results": {"notes": ["Occupations of the d shells' natural orbitals, out of 1 for each spin, with U = 2.3 eV on Co: Co, majority 1.00 × 3, 0.99, 0.94 and minority 0.99 × 2, 0.34, 0.12, 0.06.", "The electrons with a U may settle in several states, and this is the lowest that a search found in this cell. The orbitals with a U have less symmetry than the starting structure, and the atoms were free to follow.", "It has no gap, as the valence and conduction bands overlap, by at least 0.26 eV.", "With spin–orbit coupling it has no gap, as the valence and conduction bands, of both spins together, overlap by at least 0.19 eV. Without it there is none, as they overlap by at least 0.26 eV. The two overlaps come from different k-points, so a change in them needn't all be the coupling's.", "The crystal comes out as a metal with its U, which suits insulators: a U favours moments, and an order of charges or orbitals that would open a gap can be missed."]}, "run_times": {"relaxation_and_ground_state": ["The learned potential PET-OMat, first guess at the structure, which DFT may not use (8 atoms): 9 s on 4 vCPUs (Intel Xeon).", "r²SCAN+U+rVV10 single point, 13 runs: from 13 s (8 atoms, 4×4×4 k-mesh, light settings) to 58 s (16 atoms, 32 k-points, spin-polarised, light settings) on 4 vCPUs (Intel Xeon), summing to 5.5 min.", "r²SCAN+U+rVV10 single point, 4 runs (spin-polarised, light settings): from 20 s (16 atoms, 36 k-points) to 57 s (32 atoms, 16 k-points) on 16 vCPUs (Intel Xeon), summing to 2.1 min.", "r²SCAN+U+rVV10 search for the lowest filling of the orbitals, 3 runs (8 atoms, 2×2×2 k-mesh, spin-polarised, light settings): 37 s to 4.8 min each on 4 vCPUs (Intel Xeon), summing to 7.5 min.", "r²SCAN+U+rVV10 relaxation, 7 runs (spin-polarised): from 28 s (8 atoms, 5×5×5 k-mesh, 2 steps) to 4.0 min (16 atoms, 72 k-points, 7 steps) on 16 vCPUs (Intel Xeon), summing to 10 min.", "r²SCAN+U+rVV10 single point with band energies, 5 runs (8 atoms, 288 k-points, spin-polarised): from 31 s (bands at 22 k-points) to 70 s (bands at 153 k-points) on 16 vCPUs (Intel Xeon), summing to 3.8 min.", "r²SCAN+U+rVV10 single point with density of states (8 atoms, 4×4×4 k-mesh, 8×8×8 k-mesh for the density of states, spin-polarised): 36 s on 16 vCPUs (Intel Xeon).", "r²SCAN+U+rVV10+SOC single point with density of states (8 atoms, 4×4×4 k-mesh, 8×8×8 k-mesh for the density of states): 91 s on 16 vCPUs (Intel Xeon).", "r²SCAN+U+rVV10+SOC single point with band energies (8 atoms, 4×4×4 k-mesh, bands at 16 k-points): 44 s on 16 vCPUs (Intel Xeon).", "Together these used 5.9 vCPU-hours."]}}